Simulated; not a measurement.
{"material": "amorphous SiO₂/largely crystalline HfO₂ with an oxide layer of 50% Ag and 50% Lu, at 10.9×10¹⁴ cations/cm²", "family": "thinner and thicker dipole layers between amorphous silica and largely crystalline hafnia", "design": {"dopant": "Lu", "codopant": "Ag", "share": 50, "cations": 12}, "added_cations_1e14_per_cm2": {"Ag": 5.44, "Lu": 5.44}, "method": "Learned potentials made this structure. NEP89 quenched the two films, and PET-MAD relaxed them, and then, with every mass set to 25 u, melted the middle of the stack at 5000 K, held it at 3200 K for 4.5 ps, cooled it to 1400 K in 9 ps and then to 100 K, and relaxed it. r²SCAN at 500 eV (PAW, Γ point, dipole correction) then relaxed it for up to 12 steps, towards 0.12 eV/Å. Atoms tagged 0 stayed where the potentials put them, and those tagged 2 moved as one body. The undoped stacks' and crystalline oxides' values were calculated beforehand in the DFT code, with the same PAW files. A threshold shift is the vacuum step of a blank, which is the same stack with a layer of HfO₂, less this stack's. The blank's layer has as many cations as this one. What HSE06 adds to the blank is taken from a blank with eight. No cell was tested for whether bonds still join the silica to the hafnia.", "check_against_measurements": "At this dose the method failed its check. With La, Al and Y, mean shifts from the blank were 0.37 V off, where predicting no shift gives 0.29, though the three came out in the measured order. From the stack with no layer, which wasn't the check's zero, they were 0.20 V off. The measured values were interpolated or scaled from other doses, and the other elements and quantities are unchecked at this one. No measured shift was compared for Ag. No measured shift was compared for Lu.", "limits": "There is no silicon channel, gate metal or fixed charge, and the layer was put at the interface by hand. The potentials have no explicit long-range electrostatics. PET-MAD's energies favour large dipoles more than r²SCAN's do, so it probably exaggerates differences between layers. The slab's free faces can set its gap. The melt's height is fixed by an assumed volume for each oxide, which the added thickness mostly repeats.", "note": "This is one small glass. Its step scatters from glass to glass by 0.6 to 1.2 V, depending on the layer, so only the mean of many is a prediction. A state's shares are as the DFT code divides it among the atoms, and another division would give other shares.", "zero_of_the_shifts": "The blank only adds HfO₂ to HfO₂, which should shift nothing, yet its vacuum step lies 0.41 ± 0.05 V from that of the stack with no layer, for an unknown cause. So the zero of these shifts is unsure by about that much, and those from the blank were mostly more negative than the measured ones.", "threshold_shift_of_all_cells_V": {"mean": -1.001, "standard_error": 0.092, "cells": 122, "mean_from_the_stack_with_no_layer": -0.573}, "r2SCAN": {"vacuum_step_hafnia_less_silica_eV": -2.168, "slab_gap_eV": 2.301, "highest_filled_state_shares": {"O": 0.47, "Si": 0.01, "Hf": 0.0, "Ag": 0.49, "Lu": 0.03}, "lowest_empty_state_shares": {"O": 0.49, "Si": 0.03, "Hf": 0.1, "Ag": 0.32, "Lu": 0.07}, "threshold_shift_V": 1.022, "largest_force_left_eV_per_angstrom": 0.415, "dopants": {"Ag": {"effective_coordination_number": 2.76, "oxygen_bond_angstrom": 2.246, "share_of_its_oxygens_on_Si": 0.67, "share_of_its_oxygens_on_Hf": 0.27}, "Lu": {"effective_coordination_number": 4.96, "oxygen_bond_angstrom": 2.195, "share_of_its_oxygens_on_Si": 0.62, "share_of_its_oxygens_on_Hf": 0.46}}, "Si_O_Si_bridges": 40, "oxygens_on_one_Si": 17, "O_O_bonds": 0}, "structure_from_the_learned_potentials": {"cell_angstrom": [10.5, 10.5, 30.0], "elements": "O Si Si O O Si Si O O Si O O Si O O O O O Si O O O O O O O O O Si O O Si O O O Si Si O O O Si O O O Si O O Si O O Si Si Si O Si O O O O Si O O Si Si Si O Si Si O O O O O O Hf O Hf Hf O O O O Hf Hf O Hf O O O O O O Hf Hf O O Hf Hf O O Hf O O Hf Hf O O O O Hf Hf O O Hf O O Hf O O O O O Hf O O Hf O Hf O Hf O O O O Hf O O O Hf O O O O Hf O O Ag Lu Lu Ag Lu O O Lu O Ag O Lu O O O Ag Lu Ag Ag O O O", "tags": "011101000001011010001111010101010000000011110111101000111001010111011001112211222121221112221211221122122221111211211122121212111222221211221121111111111111111111111111", "positions_angstrom": [[0.079, 10.281, 7.702], [8.031, 3.106, 11.592], [6.163, 6.399, 10.142], [0.778, 3.512, 9.826], [1.404, 2.57, 7.499], [6.57, 3.617, 9.05], [5.028, 10.358, 7.067], [2.867, 2.865, 5.388], [10.083, 4.404, 7.722], [9.795, 4.608, 6.111], [2.537, 8.238, 8.471], [5.412, 2.732, 9.661], [1.362, 2.436, 5.877], [7.67, 6.954, 10.419], [3.787, 0.901, 13.141], [9.0, 10.304, 5.543], [5.298, 7.72, 9.696], [5.268, 10.115, 8.646], [1.043, 3.939, 8.298], [8.203, 4.44, 5.759], [8.854, 9.116, 9.277], [5.461, 5.843, 11.491], [7.733, 4.254, 12.682], [1.053, 9.165, 10.377], [4.459, 1.349, 6.763], [9.633, 2.684, 11.789], [0.972, 0.906, 5.487], [4.353, 10.079, 10.938], [0.024, 10.211, 6.065], [0.581, 6.87, 12.949], [4.045, 9.175, 6.534], [2.534, 1.751, 16.489], [6.815, 3.069, 7.543], [0.403, 8.743, 5.544], [2.076, 5.134, 7.904], [9.358, 0.05, 8.755], [3.682, 5.298, 8.125], [0.218, 3.483, 5.35], [10.279, 6.094, 5.661], [7.656, 1.917, 5.424], [3.972, 5.149, 11.399], [9.284, 8.473, 11.766], [7.892, 3.547, 10.024], [1.077, 2.333, 16.021], [0.621, 7.326, 6.284], [3.651, 5.324, 9.787], [3.717, 2.778, 16.204], [5.41, 9.301, 10.025], [6.856, 9.435, 10.825], [2.228, 7.192, 6.073], [0.419, 8.098, 11.724], [4.264, 2.882, 6.234], [7.805, 0.562, 6.288], [8.265, 0.832, 7.834], [0.244, 2.223, 10.67], [4.033, 3.631, 11.927], [6.241, 5.251, 8.995], [6.435, 10.212, 6.284], [4.238, 3.925, 7.492], [2.007, 6.353, 13.696], [4.31, 6.599, 7.372], [0.667, 6.931, 10.444], [3.308, 7.849, 7.082], [8.157, 5.245, 16.724], [1.086, 7.926, 9.192], [9.879, 1.074, 9.872], [7.058, 3.302, 5.972], [8.16, 8.48, 10.598], [2.965, 5.923, 12.431], [5.545, 3.432, 5.355], [0.199, 7.421, 7.868], [7.053, 1.862, 11.943], [7.632, 1.452, 20.166], [10.45, 7.328, 20.398], [4.173, 3.719, 23.124], [0.292, 3.722, 24.599], [4.635, 8.935, 20.256], [0.109, 1.068, 17.534], [5.589, 5.474, 22.641], [3.059, 5.469, 22.836], [2.733, 0.218, 24.647], [2.17, 1.576, 18.123], [6.837, 1.968, 24.225], [8.49, 3.073, 19.218], [8.31, 5.47, 22.836], [6.838, 8.968, 24.225], [1.787, 3.715, 20.404], [9.553, 10.345, 21.036], [6.705, 3.789, 20.11], [7.982, 7.218, 24.648], [5.542, 3.722, 24.596], [5.586, 1.972, 22.639], [0.57, 5.194, 20.503], [1.588, 8.967, 24.226], [0.965, 9.273, 12.896], [4.713, 2.052, 18.902], [1.588, 5.468, 24.227], [4.175, 7.219, 23.126], [9.466, 4.059, 20.695], [7.531, 4.074, 17.706], [1.588, 1.968, 24.224], [0.292, 0.222, 24.598], [4.317, 3.502, 21.024], [9.425, 3.719, 23.124], [9.424, 7.221, 23.125], [0.291, 7.224, 24.6], [0.337, 1.973, 22.641], [1.772, 0.652, 20.718], [1.307, 7.928, 16.992], [2.833, 2.122, 20.04], [5.402, 5.39, 20.296], [3.06, 8.968, 22.836], [2.554, 8.516, 19.744], [6.658, 7.755, 17.948], [7.983, 0.218, 24.647], [8.618, 1.034, 18.017], [7.779, 0.343, 15.991], [4.389, 7.094, 21.007], [2.733, 7.216, 24.649], [3.059, 1.971, 22.835], [8.549, 8.428, 18.252], [8.31, 8.97, 22.836], [0.951, 9.426, 20.646], [2.734, 3.718, 24.65], [9.947, 0.011, 15.978], [9.424, 0.22, 23.123], [0.1, 9.797, 18.777], [5.792, 2.022, 20.611], [4.388, 0.388, 20.943], [4.173, 0.22, 23.124], [5.541, 0.223, 24.597], [0.339, 5.474, 22.642], [8.31, 1.97, 22.835], [5.541, 7.222, 24.6], [10.372, 7.536, 18.309], [0.338, 8.972, 22.64], [4.69, 8.234, 18.305], [2.605, 7.632, 14.485], [6.838, 5.468, 24.226], [5.588, 8.972, 22.642], [6.751, 6.546, 19.527], [6.541, 9.366, 19.732], [7.984, 3.718, 24.649], [8.384, 10.115, 19.495], [1.597, 5.191, 14.764], [8.954, 4.532, 15.514], [9.371, 5.551, 12.909], [2.982, 6.97, 18.172], [0.404, 4.407, 16.331], [9.184, 0.354, 12.685], [1.319, 9.147, 15.119], [4.402, 5.221, 18.539], [2.56, 0.21, 15.943], [5.392, 3.347, 17.386], [9.447, 5.933, 17.489], [7.074, 3.128, 14.408], [6.616, 9.479, 16.769], [5.019, 1.8, 11.43], [6.612, 1.976, 16.17], [6.979, 6.331, 16.54], [1.212, 5.827, 18.672], [5.634, 0.17, 13.757], [2.451, 10.384, 11.843], [4.591, 10.015, 16.292], [3.638, 3.174, 14.014], [7.643, 10.316, 14.165], [1.514, 1.595, 11.369], [10.18, 3.032, 18.094]]}, "structure_after_r2SCAN": {"cell_angstrom": [10.5, 10.5, 30.0], "elements": "O Si Si O O Si Si O O Si O O Si O O O O O Si O O O O O O O O O Si O O Si O O O Si Si O O O Si O O O Si O O Si O O Si Si Si O Si O O O O Si O O Si Si Si O Si Si O O O O O O Hf O Hf Hf O O O O Hf Hf O Hf O O O O O O Hf Hf O O Hf Hf O O Hf O O Hf Hf O O O O Hf Hf O O Hf O O Hf O O O O O Hf O O Hf O Hf O Hf O O O O Hf O O O Hf O O O O Hf O O Ag Lu Lu Ag Lu O O Lu O Ag O Lu O O O Ag Lu Ag Ag O O O", "tags": "011101000001011010001111010101010000000011110111101000111001010111011001112211222121221112221211221122122221111211211122121212111222221211221121111111111111111111111111", "positions_angstrom": [[0.079, 10.281, 7.702], [7.991, 3.143, 11.53], [6.151, 6.384, 10.116], [0.779, 3.513, 9.826], [1.404, 2.57, 7.499], [6.535, 3.603, 9.032], [5.028, 10.358, 7.067], [2.867, 2.865, 5.388], [10.083, 4.404, 7.722], [9.795, 4.608, 6.111], [2.537, 8.238, 8.471], [5.384, 2.705, 9.636], [1.362, 2.436, 5.877], [7.673, 6.902, 10.357], [3.702, 0.84, 13.004], [9.0, 10.304, 5.543], [5.301, 7.695, 9.635], [5.268, 10.115, 8.646], [1.043, 3.939, 8.298], [8.203, 4.44, 5.759], [8.853, 9.111, 9.275], [5.43, 5.901, 11.49], [7.558, 4.269, 12.587], [0.934, 9.116, 10.275], [4.459, 1.349, 6.763], [9.588, 2.768, 11.775], [0.972, 0.906, 5.487], [4.369, 10.0, 10.908], [0.024, 10.211, 6.065], [0.582, 6.769, 13.08], [4.045, 9.175, 6.534], [2.161, 1.252, 16.083], [6.815, 3.069, 7.543], [0.403, 8.743, 5.544], [2.076, 5.134, 7.904], [9.358, 0.05, 8.755], [3.682, 5.298, 8.125], [0.218, 3.483, 5.35], [10.279, 6.094, 5.661], [7.656, 1.917, 5.424], [3.977, 5.153, 11.385], [9.334, 8.309, 11.726], [7.878, 3.546, 9.962], [0.723, 1.863, 15.613], [0.621, 7.326, 6.284], [3.63, 5.332, 9.79], [3.321, 2.311, 15.877], [5.441, 9.26, 9.985], [6.874, 9.366, 10.802], [2.228, 7.192, 6.073], [0.466, 7.962, 11.643], [4.264, 2.882, 6.234], [7.805, 0.562, 6.288], [8.265, 0.832, 7.834], [0.193, 2.258, 10.678], [4.072, 3.628, 11.876], [6.183, 5.226, 8.987], [6.435, 10.212, 6.284], [4.238, 3.925, 7.492], [2.006, 6.131, 13.763], [4.31, 6.599, 7.372], [0.848, 6.829, 10.44], [3.308, 7.849, 7.082], [7.896, 4.732, 16.335], [1.105, 7.881, 9.164], [9.839, 1.081, 9.895], [7.058, 3.302, 5.972], [8.185, 8.414, 10.573], [2.948, 5.866, 12.461], [5.545, 3.432, 5.355], [0.199, 7.421, 7.868], [7.076, 1.828, 11.848], [7.245, 0.915, 19.682], [10.156, 6.717, 19.943], [3.787, 3.129, 22.566], [-0.095, 3.131, 24.041], [4.108, 8.344, 19.592], [-0.255, 0.564, 17.104], [5.203, 4.884, 22.084], [2.673, 4.878, 22.278], [2.347, -0.373, 24.089], [1.766, 1.045, 17.71], [6.451, 1.378, 23.667], [8.086, 2.527, 18.718], [7.924, 4.879, 22.279], [6.452, 8.377, 23.667], [1.4, 3.127, 19.961], [9.12, 9.728, 20.484], [6.215, 3.204, 19.406], [7.596, 6.627, 24.091], [5.156, 3.132, 24.039], [5.2, 1.381, 22.081], [0.173, 4.581, 19.914], [1.202, 8.376, 23.668], [1.167, 9.039, 12.718], [4.291, 1.43, 18.379], [1.202, 4.877, 23.669], [3.788, 6.629, 22.568], [9.049, 3.466, 20.226], [7.207, 3.472, 17.113], [1.202, 1.378, 23.667], [-0.094, -0.369, 24.04], [3.935, 2.925, 20.479], [9.039, 3.128, 22.567], [9.038, 6.63, 22.567], [-0.095, 6.633, 24.043], [-0.049, 1.382, 22.083], [1.358, 0.06, 20.279], [0.637, 7.33, 16.405], [2.447, 1.516, 19.602], [4.943, 4.853, 19.699], [2.674, 8.378, 22.279], [2.111, 8.022, 19.034], [6.281, 7.214, 17.445], [7.597, -0.373, 24.09], [8.242, 0.555, 17.518], [7.425, -0.127, 15.507], [3.949, 6.545, 20.441], [2.346, 6.625, 24.091], [2.673, 1.38, 22.278], [8.169, 7.844, 17.847], [7.923, 8.379, 22.279], [0.56, 8.851, 20.094], [2.348, 3.128, 24.092], [9.634, -0.449, 15.506], [9.037, -0.371, 22.566], [-0.294, 9.28, 18.257], [5.384, 1.426, 20.052], [3.962, -0.193, 20.39], [3.787, -0.371, 22.566], [5.155, -0.367, 24.04], [-0.047, 4.883, 22.084], [7.924, 1.38, 22.277], [5.155, 6.632, 24.042], [9.968, 6.965, 17.902], [-0.048, 8.382, 22.083], [4.268, 7.609, 17.668], [2.619, 7.275, 14.768], [6.452, 4.877, 23.668], [5.202, 8.382, 22.084], [6.336, 5.997, 19.025], [6.071, 8.821, 19.161], [7.598, 3.127, 24.091], [7.927, 9.578, 18.957], [1.664, 4.918, 14.811], [8.883, 4.218, 15.169], [9.247, 5.514, 13.011], [2.571, 6.428, 17.085], [0.223, 3.94, 16.163], [8.909, 0.372, 12.5], [0.84, 8.726, 14.81], [4.058, 4.673, 17.896], [2.195, -0.285, 15.562], [5.053, 2.821, 16.971], [9.01, 5.265, 17.429], [6.724, 2.937, 14.126], [6.331, 8.991, 16.345], [5.023, 1.765, 11.399], [6.238, 1.477, 15.642], [6.769, 5.844, 16.05], [0.939, 5.24, 18.063], [5.4, -0.373, 13.368], [2.408, 10.365, 11.671], [4.252, 9.464, 15.796], [3.542, 3.083, 13.867], [7.447, 9.738, 13.713], [1.42, 1.606, 11.428], [9.867, 2.522, 17.74]]}, "run_times": ["melt and quench of 2 cells with the learned potential PET-MAD, 64 runs (168 atoms): 2,308 to 5,326 s each on 4 vCPUs (AMD EPYC, Intel Xeon).", "r²SCAN relaxation, 125 runs (168 atoms): 147 to 1,434 s each on 16 vCPUs (AMD EPYC, Intel Xeon).", "HSE06 single point, 4 runs (168 atoms): 546 to 1,213 s each on 16 vCPUs (AMD EPYC, Intel Xeon)."]}